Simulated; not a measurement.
{"reaction": "Hf(OMe)3(OtBu) → Hf(OH)(OMe)3 + Me2C=CH2", "what": "Loss of an alkene from OtBu in (tert-butoxo)trimethoxohafnium, in the gas", "ligands": {"OMe": "methoxo", "OtBu": "tert-butoxo", "OH": "hydroxo"}, "about": "Each species is calculated as one uncharged molecule in vacuum, in its lowest form found, whatever its form in a real solid, liquid or vapour. Molecules are chosen to fill series, and some have never been made.", "series": ["Loss of an alkene from OtBu in M(OMe)3(OtBu), in the gas", "Loss of an alkene from X in Hf(OMe)3X, in the gas", "Loss of an alkene from OtBu in Hf(OtBu)Z3, in the gas"], "method": {"program": "The DFT code, in Gaussian basis sets, with all electrons and scalar relativity (X2C).", "structures": "Shapes, conformers and spins were searched with the learned potential OrbMol-v2. The lowest few of each spin were then relaxed in PBE0-D3(BJ), which also gave the harmonic vibrations. That used x2c-TZVPPall on C and H, and the energies' basis on other atoms.", "energies": "Single points on those structures, each with a search for lower electronic states, in x2c-TZVPPall (quadruple zeta from K on) with added diffuse functions, and with no counterpoise correction. Open shells are unrestricted, and so is a singlet where that lowers it. Each species has the spin that is lowest in ωB97M-V, which is the main method. ωB97M(2) is a double hybrid.", "CCSD(T)": "On restricted Hartree–Fock orbitals, in x2c-TZVPPall, plus MP2's change on going to x2c-QZVPPall with added diffuse functions. Hf to Hg instead have cc-pwCVTZ-PP and cc-pwCVQZ-PP, with core potentials. The valence is correlated, with any shells just under it, and the rest is frozen. It isn't extrapolated to a complete basis.", "thermal_terms": "An ideal gas at 1 bar, of rigid rotors with PBE0-D3(BJ)'s unscaled harmonic vibrations. The entropy of modes under about 100 cm⁻¹ is damped by Grimme's formula. Only one conformer counts, so entropies and free energies of floppy molecules are rough. All the methods share these terms, and the spin–orbit shift.", "charges_and_bond_orders": "Intrinsic charges and spin populations come from the DFT code's own form of intrinsic atomic orbitals, and bond orders are Wiberg–Mayer indices in similar orbitals.", "spin_orbit_coupling": "Its shift is that of self-consistent two-component PBE0, in a triple-zeta basis with spin–orbit core potentials on heavy atoms. A light degenerate radical has its first-order lowering instead, and a free F, Cl or Br atom has its hydride's shift plus that lowering (an atom's from the DFT code's built-in PBE atom)."}, "check_against_measurements": "This kind of step is unchecked, as the check had no such case. On 16 measured enthalpies of reductive elimination (of H2, CH4, SiH4 or a halogen, mostly from groups 13 and 14), ωB97M-V is off by a mean of 11 kJ/mol (3.7%), and passes the marks that were set beforehand.", "check_of_the_search": "Of 139 random reactions that were searched again, with 2.5 times the effort and other random starts, 0 of 263 species and 2 of 32 saddles came out over 4 kJ/mol lower. The largest fall in a barrier was 41 kJ/mol (13%). The reaction enthalpies moved by a mean of 0.1 kJ/mol (0.04%). That leaves out 1 whose repeat hadn't ended.", "products_less_reactants": {"enthalpy_at_298_K_kJ_per_mol": {"ωB97M-V": 69.8, "PBE0-D3(BJ)": 75.6, "r²SCAN-D4": 72.2, "ωB97M(2)": 75.5, "CCSD(T)": 71.8}, "agreement": "The 5 values agree on its sign. They span 6 kJ/mol, or 8% of ωB97M-V's.", "its_parts_kJ_per_mol": {"ωB97M-V electronic energy": 80.9, "spin–orbit shift": 0.0, "PBE0-D3(BJ) zero-point energy": -14.1, "heating to 298 K": 3.0}, "PBE0-D3(BJ)_entropy_at_298_K_J_per_mol_K": 200, "ωB97M-V_Gibbs_energy_at_1_bar_kJ_per_mol": {"298 K": 10, "500 K": -33, "700 K": -76}, "D3(BJ)_dispersion's_part_of_PBE0's_value_kJ_per_mol": 13.6}, "barrier": {"path": "One step, in the reactant's spin, in which a hydrogen moves from the alkyl group's second carbon to the ligand's donor atom, whose bond to that group breaks. No other mechanism was searched, and one may be faster.", "search": "It's the lowest found in 48 tries with the learned potential OrbMol-v2, refined in PBE0-D3(BJ). Only the potential's own saddle, which lies close by, was followed downhill to both sides.", "check_against_measurements": "This kind of step is unchecked, as the check had no such case. A check on 9 measured activation energies (of β-hydride elimination from alkyls of B, Al and Ga, and of the decay of SiH4, Si2H6 and GeH4) missed its marks, as only 5 gave a saddle in PBE0. With ωB97M-V added for such saddles, 9 of the same cases give one, and ωB97M-V is off by a mean of 10 kJ/mol (6.3%), and most on Si2H6, whose saddle lies under its products. Its changes between like molecules are 83% off, and too few are clear for a verdict.", "from_the_separate_reactants_to_the_saddle_without_tunnelling": {"enthalpy_at_298_K_kJ_per_mol": {"ωB97M-V": 254.7, "PBE0-D3(BJ)": 247.3, "r²SCAN-D4": 229.3, "ωB97M(2)": 254.9, "CCSD(T)": 264.5}, "agreement": "The 5 values agree on its sign. They span 35 kJ/mol, or 14% of ωB97M-V's.", "its_parts_kJ_per_mol": {"ωB97M-V electronic energy": 273.8, "spin–orbit shift": -0.2, "PBE0-D3(BJ) zero-point energy": -19.0, "heating to 298 K": 0.1}, "PBE0-D3(BJ)_entropy_at_298_K_J_per_mol_K": 5, "ωB97M-V_Gibbs_energy_at_1_bar_kJ_per_mol": {"298 K": 253, "500 K": 252, "700 K": 250}, "D3(BJ)_dispersion's_part_of_PBE0's_value_kJ_per_mol": -4.1}, "saddle_in_PBE0-D3(BJ)": {"imaginary_wavenumber_cm⁻¹": 1526, "breaking": [{"bond": "C–H", "length_Å": 1.252, "order": 0.51}, {"bond": "O–C", "length_Å": 2.16, "order": 0.25}], "forming": [{"bond": "O–H", "length_Å": 1.423, "order": 0.25}], "moving_hydrogen's_intrinsic_charge_e": 0.33, "centre's_intrinsic_charge_e": 1.54, "atoms_Å": "Hf 0.000 0.000 0.000; C -1.012 0.512 3.049; O -0.635 0.665 1.725; H -1.805 -0.238 3.158; H -0.167 0.199 3.673; H -1.392 1.457 3.456; C -2.018 -2.143 -1.478; O -1.189 -1.342 -0.715; H -1.503 -3.061 -1.786; H -2.909 -2.434 -0.910; H -2.351 -1.623 -2.384; C 3.141 -0.962 0.024; O 1.791 -0.706 0.168; H 3.620 -0.231 -0.638; H 3.309 -1.960 -0.399; H 3.652 -0.922 0.994; C -0.060 3.938 -1.888; C -0.326 3.618 -0.537; C 0.744 3.723 0.482; C -1.718 3.466 -0.058; O 0.004 1.554 -1.085; H 0.075 2.695 -1.934; H -0.901 4.227 -2.509; H 0.891 4.407 -2.114; H 0.576 3.039 1.313; H 0.717 4.750 0.869; H 1.726 3.554 0.046; H -1.781 2.762 0.770; H -2.385 3.163 -0.863; H -2.043 4.452 0.298"}}, "rates": {"method": "Transition-state theory for this one path, with no tunnelling or recrossing. It's capped where the step or its reverse would outrun the collisions of hard spheres 5 Å across. It's the forward rate alone, in the high-pressure limit, so a small molecule at a reactor's pressure can be far slower, and a surface far faster. The rates aren't checked against measurements, and an error of 10 kJ/mol changes one 8-fold at 300 °C. The methods share their entropies, whose error can be tenfold too, and isn't in the spread.", "200 °C": {"log10_of_the_rate_per_s": {"ωB97M-V": -14.8, "PBE0-D3(BJ)": -14.0, "r²SCAN-D4": -12.0, "ωB97M(2)": -14.9, "CCSD(T)": -15.9}, "spread_across_methods_in_powers_of_ten": 3.9, "in_ωB97M-V": {"set_by": "the saddle", "ΔH_kJ_per_mol": 255, "log10_of_the_prefactor_of_exp(−ΔH/RT)_per_s": 13.3}}, "300 °C": {"log10_of_the_rate_per_s": {"ωB97M-V": -9.8, "PBE0-D3(BJ)": -9.2, "r²SCAN-D4": -7.5, "ωB97M(2)": -9.8, "CCSD(T)": -10.7}, "spread_across_methods_in_powers_of_ten": 3.2, "in_ωB97M-V": {"set_by": "the saddle", "ΔH_kJ_per_mol": 255, "log10_of_the_prefactor_of_exp(−ΔH/RT)_per_s": 13.4}}, "400 °C": {"log10_of_the_rate_per_s": {"ωB97M-V": -6.3, "PBE0-D3(BJ)": -5.7, "r²SCAN-D4": -4.3, "ωB97M(2)": -6.3, "CCSD(T)": -7.1}, "spread_across_methods_in_powers_of_ten": 2.7, "in_ωB97M-V": {"set_by": "the saddle", "ΔH_kJ_per_mol": 255, "log10_of_the_prefactor_of_exp(−ΔH/RT)_per_s": 13.5}}}, "species": [{"species": "Hf(OMe)3(OtBu)", "name": "(tert-butoxo)trimethoxohafnium", "formula": "C7H18HfO4", "spin": "singlet", "starts_relaxed": {"by the learned potential": 40, "by DFT, until clearly higher": 2}, "in_PBE0-D3(BJ)": {"bonds_to_the_centre": [{"ligand": "OMe", "count": 3, "distances_Å": {"Hf–O": 1.916}, "bond_order": 0.96, "relaxed_force_constant_N_per_m": 405, "ligand's_intrinsic_charge_e": -0.39}, {"ligand": "OtBu", "count": 1, "distances_Å": {"Hf–O": 1.913}, "bond_order": 0.98, "relaxed_force_constant_N_per_m": 403, "ligand's_intrinsic_charge_e": -0.38}], "angles_degrees": {"O–Hf–O": [109, 110]}, "centre's_charge_e": {"intrinsic": 1.56, "Bader": 2.69}, "dipole_moment_D": 0.26, "highest_filled_level_eV": -7.46, "orbital_gap_eV": 7.15, "zero_point_energy_kJ_per_mol": 653.6, "entropy_at_298_K_J_per_mol_K": 614, "strongest_harmonic_infrared_bands_[cm⁻¹,km/mol]": [[490, 194], [1087, 346], [1230, 1844], [3001, 389], [3066, 244]], "atoms_Å": "Hf 0.000 0.000 0.000; C -1.081 -0.333 3.099; O -0.624 -0.225 1.798; H -1.986 -0.949 3.145; H -0.324 -0.795 3.741; H -1.321 0.653 3.513; C -1.874 -1.740 -2.083; O -1.086 -1.033 -1.194; H -1.264 -2.411 -2.697; H -2.615 -2.348 -1.551; H -2.412 -1.061 -2.754; C 3.149 -0.958 -0.229; O 1.824 -0.575 -0.128; H 3.263 -1.791 -0.932; H 3.537 -1.280 0.744; H 3.770 -0.128 -0.584; C -0.817 3.961 0.343; C -0.224 3.200 -0.835; C -1.133 3.308 -2.053; C 1.169 3.722 -1.162; O -0.118 1.848 -0.480; H -0.919 5.023 0.112; H -0.175 3.857 1.219; H -1.803 3.564 0.589; H -0.716 2.738 -2.885; H -1.246 4.347 -2.367; H -2.121 2.906 -1.821; H 1.599 3.155 -1.988; H 1.823 3.617 -0.294; H 1.135 4.776 -1.445"}}, {"species": "Hf(OH)(OMe)3", "name": "hydroxotrimethoxohafnium", "formula": "C3H10HfO4", "spin": "singlet", "starts_relaxed": {"by the learned potential": 32, "by DFT, until clearly higher": 1}, "in_PBE0-D3(BJ)": {"bonds_to_the_centre": [{"ligand": "OH", "count": 1, "distances_Å": {"Hf–O": 1.934}, "bond_order": 0.96, "relaxed_force_constant_N_per_m": 250, "ligand's_intrinsic_charge_e": -0.43}, {"ligand": "OMe", "count": 3, "distances_Å": {"Hf–O": 1.913}, "bond_order": 0.97, "relaxed_force_constant_N_per_m": 408, "ligand's_intrinsic_charge_e": -0.39}], "angles_degrees": {"O–Hf–O": [108, 109, 110]}, "centre's_charge_e": {"intrinsic": 1.6, "Bader": 2.7}, "dipole_moment_D": 0.73, "highest_filled_level_eV": -7.57, "orbital_gap_eV": 7.24, "zero_point_energy_kJ_per_mol": 356.3, "entropy_at_298_K_J_per_mol_K": 524, "strongest_harmonic_infrared_bands_[cm⁻¹,km/mol]": [[492, 198], [1228, 1384], [3004, 366], [3070, 239], [4034, 176]], "atoms_Å": "Hf 0.000 0.000 0.000; O -0.523 0.358 -1.827; H -1.144 0.663 -2.478; C -1.215 -2.911 0.960; O -0.721 -1.680 0.563; H -1.836 -2.809 1.856; H -1.828 -3.357 0.170; H -0.398 -3.603 1.189; C 3.294 -0.101 0.097; O 1.911 -0.054 0.078; H 3.646 -1.055 0.505; H 3.703 0.705 0.716; H 3.701 0.007 -0.915; C -1.077 2.315 2.081; O -0.664 1.371 1.156; H -1.603 1.840 2.915; H -0.220 2.864 2.487; H -1.755 3.039 1.618"}}, {"species": "Me2C=CH2", "name": "isobutene", "formula": "C4H8", "smiles": "C=C(C)C", "spin": "singlet"}], "run_times": ["search over shapes, conformers and spins, with the learned potential OrbMol-v2, 3 runs (12 to 30 atoms): 18 to 265 s each on 4 vCPUs (AMD EPYC, Intel Xeon).", "PBE0-D3(BJ) relaxations and vibrations, in the DFT code (30 atoms): 561 s on 16 vCPUs (AMD EPYC).", "single points in four functionals, with PBE0's charges and bond orders, in the DFT code, 2 runs (30 atoms): 205 to 208 s each on 16 vCPUs (AMD EPYC).", "PBE0-D3(BJ) relaxations and vibrations, in the DFT code (18 atoms): 213 s on 8 vCPUs (AMD EPYC).", "single points in four functionals, with PBE0's charges and bond orders, in the DFT code (18 atoms): 90 s on 8 vCPUs (AMD EPYC).", "PBE0-D3(BJ) relaxations and vibrations, in the DFT code (12 atoms): 16 s on 4 vCPUs (AMD EPYC).", "single points in four functionals, with PBE0's charges and bond orders, in the DFT code (12 atoms): 53 s on 4 vCPUs (AMD EPYC).", "PBE0 single points without and with spin–orbit coupling, in the DFT code, 2 runs (30 atoms): 29 to 30 s each on 16 vCPUs (AMD EPYC).", "CCSD(T) in a triple-zeta basis, and MP2 in a quadruple-zeta one, in the DFT code (30 atoms): 59 s on one H100.", "PBE0 single points without and with spin–orbit coupling, in the DFT code (18 atoms): 9 s on 8 vCPUs (AMD EPYC).", "CCSD(T) in a triple-zeta basis, and MP2 in a quadruple-zeta one, in the DFT code (18 atoms): 240 s on 32 vCPUs (AMD EPYC).", "PBE0 single points without and with spin–orbit coupling, in the DFT code (12 atoms): 4 s on 4 vCPUs (AMD EPYC).", "CCSD(T) in a triple-zeta basis, and MP2 in a quadruple-zeta one, in the DFT code (12 atoms): 16 s on 8 vCPUs (AMD EPYC).", "search for the saddle point, with the learned potential OrbMol-v2 (30 atoms): 1,005 s on 4 vCPUs (AMD EPYC).", "PBE0-D3(BJ) saddle search and vibrations, in the DFT code (30 atoms): 307 s on 16 vCPUs (AMD EPYC).", "CCSD(T) in a triple-zeta basis, and MP2 in a quadruple-zeta one, in the DFT code (30 atoms): 47 s on one H200."]}